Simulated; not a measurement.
{"film": "amorphous In–Zn oxide (In:Zn = 1:3)", "defect": "an oxygen vacancy", "method": "Plane-wave PAW DFT in VASP 6.6.1, with the potentials In_d, Ga_d_GW, Zn, O and H, at 450 eV, in a periodic amorphous cell of about 72 metal atoms, made self-consistent at the one k-point (¼, ¼, ¼). Each run begins with a rough one in PBEsol, which in a charged cell gives a BRMIX warning, as it starts from neutral atoms. Every run is a single point at a structure that r²SCAN relaxed in our DFT code, in a cell that a learned potential had quenched. A defect's structure is a minimum from a search about one site. It needn't be the lowest there, nor its charge the stable one. The cell has one defect for about 100 O, and a uniform background cancels any charge. Its O are matched to the perfect film's by the least movement, which also names any vacant site, and a distance from the defect is from the nearest of that site and its H. r²SCAN and LAK are meta-GGAs, and HSE06 is a screened hybrid. A shift is a core electron's binding energy, as XPS sees it, less its element's mean in the perfect cell. An initial-state shift has no hole, and is that of the depth of r²SCAN's 1s level, for the metals too. A shift with the hole comes from the cost in total energy of taking an electron from one atom's O 1s, In 3d, Ga 2p or Zn 2p shell and out of the cell, while the valence electrons relax, without spin, and the atoms and the other core electrons are held. That cost less the 1s level's depth is set against its mean over eight O, or two atoms of that metal, drawn at random from the perfect cell, and the difference is added to the initial-state shift. A defect's cell is aligned with the perfect one on the levels of the half of the atoms that lie furthest from the defect. The atoms described are any hydroxyl's O, the nearest metal to any H on metal and, where electrons are trapped, the nearby metal or pair of metals whose spheres gain most s electrons in r²SCAN. Beside an H, those must also match the metals that hold the electrons in our DFT code. If that leaves no O or no metal, the most changed one is added, which is that within 4 Å whose 1s level the defect moves most, up or down. In, Ga and Zn count as bonded to O within 2.65, 2.35 and 2.5 Å, and to H within 2.45, 2.2 and 2.25, and H to O within 1.3.", "film's_making": "The film is modelled by 7 cubic, periodic and stoichiometric cells of 153 atoms, with no surface and no hydrogen of their own. A learned potential cooled each from a melt, at 30 K/ps from 1,900 to 700 K, at no pressure. Most compositions were cooled more slowly, but those like this one then tend to crystallise. 3 more of this film's cells were dropped for beginning to crystallise. r²SCAN relaxed the cells to zero pressure, though a cube keeps a shear stress of about 1 GPa, and aged them: it put a vacancy (neutral, and +2) or a proton at each O, or a hydride beside each metal atom, relaxed, undid that and relaxed again, and kept any form that was over 0.04 eV lower with no O–O or metal–metal bond. A wider search can still find lower ones. A sputtered or ALD film isn't made so, and its structure may differ.", "known_errors": "An initial-state shift can have the wrong sign beside a defect: in our first 450 or so defects, r²SCAN's hole added 0.4 to 1.0 eV at a hydroxyl, and took 0.3 to 1.0 eV from a metal with trapped electrons, 0.2 ± 0.1 from a hydride's metal and 0.1 ± 0.2 from an O beside a vacancy. Beside a charged defect that was alone, with no free carriers, the shifts would be roughly 0.2 eV higher for each positive charge and lower for each negative one, which can be 100% of them, and that isn't added. The few drawn atoms leave the zero of the shifts with a hole unsure by about 0.04 eV, or 8% of a shift of 0.5 eV. In five defects' cells, a cutoff of 600 eV or four k-points moved r²SCAN's shifts by at most 0.01 eV, or 2% of their mean size. Between gases, such shifts were within about 5% of those of PySCF with all electrons, though each metal had only two or three gases. No larger cell was tried, and no second code has repeated a film.", "lab_check": "Against hydroxyls' measured O 1s shifts in eight crystalline hydroxides and oxyhydroxides, r²SCAN's were 14% (0.16 eV) off on average, mostly too small, which passes our bar of 25%. LAK's and HSE06's were 12% off. In amorphous InGaZnO₄, ZnGa₂O₄ and ZnAl₂O₄, seven separations of O 1s from a metal's line, less the same in that metal's own oxide, were 92% (0.23 eV) off in r²SCAN, which misses that bar, though the sources themselves scatter by 0.1 to 0.3 eV. The shifts of metal–metal bonds in GaSe and InSe had the right sign and were 33% too small, but are too few for a test. No shift at a vacancy or a hydride was checked.", "series": "XPS shifts: oxygen vacancies in amorphous In–Zn oxide (In:Zn = 1:3)", "cell": {"name": "cell 6, site 146, from a later search", "atoms_with_no_defect": "In18 Zn54 O81", "side_Å": 12.46, "film's_density_g/cm³": 6.03}, "charge": "+2", "metals_about_the_vacant_site_in_the_perfect_film": "In2Zn2", "atoms_within_4_Å_of_the_defect_or_described_below,_by_their_numbers_in_this_cell,_xyz_in_Å": "the vacant site: 0.00 0.00 0.00; O 82: 1.04 0.70 1.54; Zn 70: -0.87 -1.88 0.54; O 127: 2.00 -0.84 -1.01; Zn 67: 2.19 -0.82 0.88; In 8: 0.97 0.46 -2.27; O 136: -1.10 0.99 -2.30; O 94: -1.02 -1.21 2.25; Zn 19: 1.49 2.37 0.79; In 5: -0.69 0.77 2.76; O 95: -2.44 -1.62 -0.47; O 141: 1.50 2.28 -1.24; Zn 21: 1.13 -2.58 -1.56; O 131: 0.06 -1.55 -2.84; O 122: 0.24 -3.26 0.04; O 113: -3.02 1.53 0.24; In 10: -2.05 -1.05 -2.53; Zn 53: -3.53 -0.33 0.52", "about_this_form": ["The film doesn't go back once this defect is undone, so its changes include a lasting rearrangement."], "atoms": [{"line": "O 1s of atom 127", "is": "the most changed O within 4 Å", "neighbours_(and_how_many_O_each_metal_has)": "Zn at 1.90 Å (4 O), Zn at 2.01 Å (4 O), Zn at 2.02 Å (4 O), In at 2.08 Å (5 O)", "from_the_defect_Å": 2.39, "in_the_perfect_film": "Zn at 1.92 Å (4 O), Zn at 1.95 Å (4 O), Zn at 2.02 Å (4 O), In at 2.15 Å (6 O)", "moved_from_there_Å": 0.35, "initial-state_shift_in_r²SCAN_eV": 0.43, "of_which_the_change_from_the_perfect_film_eV": 0.42, "shift_with_the_hole_eV": {"r²SCAN": 0.49, "LAK": 0.47, "HSE06": 0.51}}, {"line": "Zn 2p of atom 70", "is": "the most changed metal within 4 Å", "neighbours": "O at 1.84, 1.84 and 1.89 Å; nearest metal Zn at 2.90 Å", "from_the_defect_Å": 2.14, "in_the_perfect_film": "O at 1.88, 1.94, 1.95 and 1.96 Å; nearest metal Zn at 2.90 Å", "moved_from_there_Å": 0.2, "initial-state_shift_in_r²SCAN_eV": 0.84, "of_which_the_change_from_the_perfect_film_eV": 1.04, "shift_with_the_hole_eV": {"r²SCAN": 0.67, "LAK": 0.64, "HSE06": 0.75}}], "other_atoms_within_4_Å": {"columns": "the atom (and its neighbours), its distance from the defect in Å, its initial-state shift in r²SCAN, and the change in that from the perfect film, in eV", "rows": ["O 82 (InZn3) 1.98 0.14 0.28", "Zn 67 (4 O) 2.50 0.62 0.10", "In 8 (5 O, was 6 O) 2.51 0.22 0.52", "O 136 (In4) 2.74 0.19 0.19", "O 94 (InZn3) 2.75 0.29 0.38", "Zn 19 (4 O) 2.91 0.01 -0.13", "In 5 (5 O) 2.95 0.05 0.15", "O 95 (InZn3) 2.97 0.66 0.23", "O 141 (In3Zn) 3.00 0.20 -0.09", "Zn 21 (4 O) 3.22 0.15 0.32", "O 131 (In2Zn2) 3.23 0.32 0.38", "O 122 (Zn4) 3.27 0.39 0.19", "O 113 (In2Zn2, was In3Zn) 3.40 -0.24 -0.30", "In 10 (5 O) 3.42 -0.02 0.00", "Zn 53 (4 O) 3.58 -0.17 -0.02"]}, "initial-state_shifts_in_r²SCAN_of_the_cell's_80_O": {"mean_change_from_the_perfect_film_of_the_9_within_4_Å_eV": 0.19, "greatest_eV": {"here": 0.66, "at_the_same_sites_in_the_perfect_film": 0.8}, "number_over_+0.8_eV": {"here": 0, "at_the_same_sites_in_the_perfect_film": 1}}, "rough_addition_to_the_shifts_beside_the_defect_if_it_were_alone,_with_no_background_or_free_carriers,_as_a_point_charge_in_the_film's_calculated_static_permittivity_eV": 0.41, "mean_seconds_for_one_hole_on_16_vCPUs,_with_the_last_two_starting_from_r²SCAN's_orbitals": {"the start in PBEsol": 188, "r²SCAN": 339, "LAK": 361, "HSE06": 2098}, "run_times": ["r²SCAN ground state, with core levels and field gradients, in VASP, 2 runs (152 to 153 atoms): 536 to 542 s each on 16 vCPUs (AMD EPYC, Intel Xeon).", "single points with a core hole in r²SCAN, then LAK, then HSE06, in VASP, 2 runs (152 atoms): 2,619 to 3,358 s each on 16 vCPUs (AMD EPYC).", "LAK ground state, with core levels and field gradients, in VASP (152 atoms): 867 s on 16 vCPUs (Intel Xeon).", "HSE06 ground state, with core levels and field gradients, in VASP (152 atoms): 1,683 s on 16 vCPUs (Intel Xeon)."]}